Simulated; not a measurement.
{"formula": "FeRh2Ir5", "space_group": "I4/mmm", "property": "orbital make-up of the electronic states", "method": {"name": "r²SCAN, with Löwdin's projections of the states", "program": "our DFT code", "known_error": "In our tests on 61 crystals, our DFT code and VASP agreed within 0.05 eV on a centre and 1 point on a share nine times in ten, but another choice of orbitals often changes a share by 10 to 60% of itself, and typically moves a centre by 0.1 eV, or by 0.3 for an early metal's d and 0.7 for a metal's p."}, "notes": ["Our DFT code projects the states on free atoms' orbitals, made orthogonal by Löwdin's method, and our own script averages over energy, so counts and shares are approximate.", "A shell's centre is the mean energy of the middle 80% of its filled states, over all its element's atoms, and its marks are the means around their 10% and 90% points. Its count includes its share of the bonds, so a formally empty shell has one too.", "Energies are from the Fermi level, and states are counted down to −12 eV. A shell may have gaps between its marks, so its centre is a mean and needn't be a level. Weight in a distant band can pull a mark far out, and the centre too.", "Densities of states are of both spins, and are converged to about 5%, except beside narrow peaks and in dips. Those at the Fermi level are averaged over about 0.1 eV, so beside a steep edge they take in its tail.", "The rest of the states lies in shells that aren't named, such as most elements' outer s, or in no orbital, as between the atoms. Most metals' empty p shells aren't projected on, so their neighbours' counts and shares take in part of that weight.", "These states are calculated without spin–orbit coupling, which would split Ir 5d.", "The remaining notes are on the crystal's structure and ground state.", "r²SCAN puts the magnetic metals Cr, Fe and Co too low in energy beside many of their compounds, so one that has been made can seem unstable, most of all where that element is among its competing phases.", "r²SCAN can give a metal moments that are too large, or that the real one lacks, and can choose the wrong order."], "structure": {"cell": {"a": 3.808, "c": 15.296}, "sites": [["Fe", "2a", 0, 0, 0], ["Rh", "4e", 0, 0, 0.2497], ["Ir", "2b", 0, 0, 0.5], ["Ir", "8g", 0, 0.5, 0.1244]], "relaxed_in": "r²SCAN", "starting_structure": "a calculated one from the Alexandria database"}, "values": {"filled_shells": {"Fe 3d": {"electrons_per_atom": 6.5, "centre_eV": -3.54, "lower_mark_eV": -5.9, "upper_mark_eV": -1.0}, "Rh 4d": {"electrons_per_atom": 8.1, "centre_eV": -3.35, "lower_mark_eV": -6.1, "upper_mark_eV": -0.8}, "Ir 5d": {"electrons_per_atom": 7.9, "centre_eV": -3.63, "lower_mark_eV": -6.4, "upper_mark_eV": -0.8}}, "states_at_the_fermi_level_per_eV_per_atom": 0.87, "mean_states_per_eV_per_atom_in_ranges_from_the_fermi_level": {"−1.5 to 0 eV": 1.09, "−0.3 to 0 eV": 0.98, "0 to 0.3 eV": 0.95, "0 to 1.5 eV": 1.04}, "shares_at_the_fermi_level_percent": {"Ir 5d": 59, "Rh 4d": 28, "Fe 3d": 7, "the rest": 6}, "states_at_the_fermi_level_per_eV_per_atom_of_its_element": {"Fe 3d": 0.46, "Rh 4d": 0.97, "Ir 5d": 0.83}}, "ground_state": {"method": "r²SCAN", "program": "our DFT code", "energy_above_hull_meV_per_atom": 22, "magnetic_order": "antiferromagnetic"}, "notes_on_the_results": {"notes": ["Within 1.5 eV of the Fermi level the density of states, per eV and atom and averaged over about 0.1 eV, is highest (1.43) at +1.35 eV. Within 1.5 eV of the Fermi level it is lowest (0.78) at +0.75 eV."]}, "run_times": {"this_property": ["Our DFT code, r²SCAN single point with density of states (16 atoms, 500 k-points, 2,916-point k-mesh for the density of states, spin-polarised): 2.9 min on 16 vCPUs (AMD EPYC)."]}}